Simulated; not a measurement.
{"material": "amorphous SiO₂/largely crystalline HfO₂ with an oxide layer of 50% Ac and 50% Sn", "family": "dipole layers between amorphous silica and largely crystalline hafnia", "design": {"dopant": "Ac", "codopant": "Sn", "share": 50}, "added_cations_1e14_per_cm2": {"Ac": 3.63, "Sn": 3.63}, "method": "Learned potentials made this structure. NEP89 quenched the two films, and PET-MAD relaxed them, and then, with every mass set to 25 u, melted the middle of the stack at 5000 K, held it at 3200 K for 4.5 ps, cooled it to 1400 K in 9 ps and then to 100 K, and relaxed it. r²SCAN at 500 eV (PAW, Γ point, dipole correction) then relaxed it for up to 12 steps, towards 0.12 eV/Å. Atoms tagged 0 stayed where the potentials put them, and those tagged 2 moved as one body. The undoped stacks' and crystalline oxides' values were calculated beforehand in the DFT code, with the same PAW files. A threshold shift is the vacuum step of a blank, which is the same stack with a layer of HfO₂, less this stack's.", "check_against_measurements": "This method missed its check: for six elements, differences between mean shifts were 0.32 V off, where 0.25 was allowed and predicting no change gives 0.44. That supports a large change's direction, and not its size. The other quantities are unchecked. No measured shift was compared for Ac. No measured shift was compared for Sn.", "limits": "There is no silicon channel, gate metal or fixed charge, and the layer was put at the interface by hand. The potentials have no explicit long-range electrostatics. PET-MAD's energies favour large dipoles more than r²SCAN's do, so it probably exaggerates differences between layers. The slab's free faces can set its gap. The melt's height is fixed by an assumed volume for each oxide, which the added thickness mostly repeats.", "note": "This is one small glass. Its step scatters from glass to glass by 0.6 to 1.2 V, depending on the layer, so only the mean of many is a prediction. A state's shares are as the DFT code divides it among the atoms, and another division would give other shares.", "zero_of_the_shifts": "The blank only adds HfO₂ to HfO₂, which should shift nothing, yet its vacuum step lies 0.26 ± 0.05 V from that of the stack with no layer, for an unknown cause. So the zero of these shifts is unsure by about that much, and those from the blank were mostly more negative than the measured ones.", "threshold_shift_of_all_cells_V": {"mean": -0.503, "standard_error": 0.077, "cells": 111, "mean_from_the_stack_with_no_layer": -0.244}, "r2SCAN": {"vacuum_step_hafnia_less_silica_eV": 0.399, "slab_gap_eV": 0.326, "highest_filled_state_shares": {"Si": 0.0, "O": 0.94, "Hf": 0.05, "Ac": 0.01, "Sn": 0.0}, "lowest_empty_state_shares": {"Si": 0.05, "O": 0.56, "Hf": 0.0, "Ac": 0.0, "Sn": 0.4}, "threshold_shift_V": -1.795, "largest_force_left_eV_per_angstrom": 5.513, "dopants": {"Ac": {"effective_coordination_number": 5.42, "oxygen_bond_angstrom": 2.494, "share_of_its_oxygens_on_Si": 0.18, "share_of_its_oxygens_on_Hf": 0.82}, "Sn": {"effective_coordination_number": 4.16, "oxygen_bond_angstrom": 2.031, "share_of_its_oxygens_on_Si": 0.59, "share_of_its_oxygens_on_Hf": 0.41}}, "Si_O_Si_bridges": 39, "oxygens_on_one_Si": 18, "O_O_bonds": 1}, "structure_from_the_learned_potentials": {"cell_angstrom": [10.5, 10.5, 30.0], "elements": "Si O O Si O O O O O O O O O O Si O O O O Si O Si O Si O O O Si O O Si O Si Si O O O O O Si O O Si Si Si Si Si O O O O O O Si Si O O O Si Si Si Si O O O O O O Si Si O O O O Hf O O Hf Hf O O Hf O O O O O Hf Hf O O Hf Hf O O Hf O O O O O Hf O O O Hf Hf Hf O O Hf O O O Hf O O O O O O O O Hf O Hf Hf Hf Hf O O O O O O O O Hf Hf Hf Hf O O O Ac O O O O O Sn Sn Sn Ac O Ac O Sn O O O O Ac O O O", "tags": "1001111100110100100000001010110110011001000101000001100100111100111110012212212222211111122211212111212122211212122211221122112121112212122211111111111111111111111111", "positions_angstrom": [[5.881, 5.331, 10.06], [6.033, 1.217, 6.536], [3.886, 8.082, 8.852], [4.911, 6.187, 12.536], [9.888, 0.889, 13.096], [0.4, 1.173, 18.589], [9.804, 1.162, 10.432], [4.607, 1.515, 11.473], [4.447, 2.524, 8.263], [1.002, 2.716, 5.5], [8.892, 4.612, 12.143], [7.189, 1.553, 10.593], [8.086, 0.843, 8.222], [1.327, 7.832, 9.863], [3.244, 1.565, 8.793], [6.092, 9.52, 8.069], [4.649, 5.957, 10.937], [9.304, 9.105, 8.271], [6.905, 5.936, 6.265], [1.547, 9.244, 6.103], [5.449, 5.414, 8.515], [9.769, 4.477, 8.732], [0.288, 3.91, 7.632], [2.596, 6.413, 6.226], [3.048, 2.981, 12.859], [10.462, 9.365, 5.824], [7.569, 8.66, 11.312], [6.982, 0.121, 7.239], [6.398, 10.131, 12.953], [2.121, 7.857, 12.308], [2.14, 1.703, 6.114], [5.972, 3.775, 10.513], [9.908, 1.864, 14.451], [4.805, 9.402, 9.04], [7.857, 9.764, 6.17], [8.806, 3.209, 9.155], [0.957, 4.998, 12.639], [8.753, 5.523, 8.042], [1.642, 5.239, 5.628], [2.994, 1.939, 11.653], [5.622, 3.816, 6.364], [9.032, 7.354, 6.207], [8.516, 5.862, 6.478], [0.896, 5.057, 17.231], [4.952, 2.414, 6.712], [0.147, 0.539, 11.692], [9.152, 8.893, 6.636], [4.192, 6.049, 6.207], [2.104, 0.169, 5.562], [2.278, 7.878, 5.521], [9.487, 4.816, 5.617], [1.73, 0.894, 11.883], [0.035, 9.435, 11.48], [5.515, 5.344, 6.879], [2.284, 7.912, 8.604], [5.205, 9.463, 10.581], [2.138, 6.531, 7.781], [2.01, 1.713, 7.75], [8.48, 1.684, 9.591], [0.883, 8.06, 11.394], [10.238, 5.295, 11.654], [6.014, 2.393, 11.364], [3.814, 0.082, 8.63], [1.738, 9.137, 7.707], [0.004, 4.985, 10.064], [3.472, 7.9, 16.189], [7.272, 6.192, 10.183], [2.678, 2.298, 10.106], [6.056, 8.996, 11.858], [0.465, 4.179, 6.042], [3.65, 2.209, 5.765], [0.782, 2.726, 14.563], [7.486, 10.187, 24.434], [2.238, 3.176, 24.451], [7.396, 8.38, 20.329], [2.239, 10.181, 24.439], [4.682, 6.673, 24.5], [2.649, 8.665, 20.458], [6.111, 3.176, 22.96], [9.926, 3.18, 24.497], [7.486, 3.184, 24.427], [0.866, 10.182, 22.968], [9.928, 6.684, 24.491], [1.411, 3.192, 20.71], [2.95, 3.007, 15.807], [4.024, 3.995, 19.63], [3.611, 6.839, 20.22], [2.124, 4.308, 14.14], [7.49, 5.035, 20.373], [2.238, 6.684, 24.45], [4.682, 3.171, 24.495], [0.868, 3.183, 22.976], [2.525, 5.071, 20.351], [4.805, 5.06, 16.749], [10.251, 4.931, 22.682], [3.077, 8.082, 14.121], [2.275, 8.429, 22.488], [1.864, 8.27, 18.687], [10.207, 8.609, 17.312], [8.543, 2.665, 14.415], [7.523, 8.431, 22.483], [1.608, 8.781, 16.653], [10.249, 8.432, 22.676], [3.509, 10.433, 20.023], [2.278, 4.934, 22.495], [8.781, 8.432, 24.065], [3.53, 1.424, 24.073], [9.42, 2.646, 18.802], [9.116, 3.94, 20.16], [7.524, 4.939, 22.478], [1.875, 1.291, 20.048], [4.681, 10.174, 24.498], [3.663, 5.912, 13.569], [9.928, 10.182, 24.491], [8.778, 1.431, 24.062], [7.521, 1.432, 22.476], [5.514, 2.51, 17.252], [6.622, 8.594, 18.459], [10.25, 1.435, 22.678], [4.995, 1.425, 22.676], [8.732, 6.693, 20.158], [9.131, 9.117, 19.657], [5.0, 4.928, 22.685], [3.53, 8.423, 24.073], [6.337, 3.367, 20.89], [1.375, 1.801, 16.629], [8.778, 4.931, 24.065], [10.312, 7.534, 19.206], [6.112, 10.177, 22.965], [2.775, 1.988, 18.294], [8.009, 1.276, 19.17], [6.328, 2.682, 12.934], [2.274, 1.436, 22.488], [4.998, 8.425, 22.682], [8.318, 3.069, 17.279], [7.488, 6.683, 24.444], [6.268, 9.995, 20.9], [0.869, 6.682, 22.973], [6.117, 6.678, 22.97], [3.533, 4.925, 24.078], [6.77, 4.185, 16.912], [1.105, 10.068, 20.868], [6.956, 10.431, 15.548], [5.199, 7.83, 12.67], [8.457, 10.157, 17.517], [1.365, 5.328, 15.702], [6.282, 5.476, 12.833], [6.796, 5.34, 18.49], [2.259, 5.129, 18.193], [10.044, 6.996, 11.465], [7.581, 4.186, 13.554], [3.768, 3.612, 17.627], [8.057, 9.5, 14.102], [5.698, 1.468, 19.738], [7.356, 5.053, 15.276], [4.836, 7.032, 18.074], [1.054, 6.734, 20.754], [8.525, 7.725, 9.877], [0.43, 3.509, 17.421], [1.274, 8.342, 14.777], [10.062, 0.956, 15.801], [3.743, 9.89, 13.967], [5.014, 1.036, 14.724], [10.318, 6.023, 17.882], [6.276, 6.709, 20.879], [2.274, 0.088, 16.397]]}, "structure_after_r2SCAN": {"cell_angstrom": [10.5, 10.5, 30.0], "elements": "Si O O Si O O O O O O O O O O Si O O O O Si O Si O Si O O O Si O O Si O Si Si O O O O O Si O O Si Si Si Si Si O O O O O O Si Si O O O Si Si Si Si O O O O O O Si Si O O O O Hf O O Hf Hf O O Hf O O O O O Hf Hf O O Hf Hf O O Hf O O O O O Hf O O O Hf Hf Hf O O Hf O O O Hf O O O O O O O O Hf O Hf Hf Hf Hf O O O O O O O O Hf Hf Hf Hf O O O Ac O O O O O Sn Sn Sn Ac O Ac O Sn O O O O Ac O O O", "tags": "1001111100110100100000001010110110011001000101000001100100111100111110012212212222211111122211212111212122211212122211221122112121112212122211111111111111111111111111", "positions_angstrom": [[5.988, 5.43, 10.04], [6.033, 1.217, 6.536], [3.886, 8.082, 8.852], [5.208, 6.412, 12.65], [10.285, 1.391, 13.036], [0.926, 2.524, 18.434], [9.912, 1.293, 10.382], [4.727, 1.764, 11.546], [4.447, 2.524, 8.263], [1.002, 2.716, 5.5], [8.939, 4.736, 12.096], [7.248, 1.599, 10.559], [8.086, 0.843, 8.222], [1.381, 7.93, 9.904], [3.244, 1.565, 8.793], [6.092, 9.52, 8.069], [4.902, 6.058, 11.069], [9.304, 9.105, 8.271], [6.905, 5.936, 6.265], [1.547, 9.244, 6.103], [5.449, 5.414, 8.515], [9.769, 4.477, 8.732], [0.288, 3.91, 7.632], [2.596, 6.413, 6.226], [3.064, 3.33, 12.72], [10.462, 9.365, 5.824], [7.689, 9.054, 10.979], [6.982, 0.121, 7.239], [6.596, 10.39, 12.82], [1.874, 7.851, 12.462], [2.14, 1.703, 6.114], [6.204, 3.913, 10.56], [10.374, 2.27, 14.403], [4.805, 9.402, 9.04], [7.857, 9.764, 6.17], [8.797, 3.238, 9.125], [1.015, 5.336, 12.404], [8.753, 5.523, 8.042], [1.642, 5.239, 5.628], [3.109, 2.171, 11.599], [5.622, 3.816, 6.364], [9.032, 7.354, 6.207], [8.516, 5.862, 6.478], [1.263, 6.396, 16.786], [4.952, 2.414, 6.712], [0.333, 0.75, 11.641], [9.152, 8.893, 6.636], [4.192, 6.049, 6.207], [2.104, 0.169, 5.562], [2.278, 7.878, 5.521], [9.487, 4.816, 5.617], [1.943, 1.008, 11.77], [0.083, 9.654, 11.463], [5.515, 5.344, 6.879], [2.284, 7.912, 8.604], [5.196, 9.528, 10.582], [2.138, 6.531, 7.781], [2.01, 1.713, 7.75], [8.533, 1.705, 9.569], [0.812, 8.228, 11.392], [10.223, 5.474, 11.531], [6.197, 2.52, 11.396], [3.814, 0.082, 8.63], [1.738, 9.137, 7.707], [0.005, 5.1, 9.984], [3.284, 8.872, 16.111], [7.333, 6.38, 10.089], [2.765, 2.456, 10.045], [6.243, 9.235, 11.766], [0.465, 4.179, 6.042], [3.65, 2.209, 5.765], [0.998, 3.463, 14.525], [7.951, 11.71, 24.103], [2.704, 4.699, 24.12], [7.741, 9.857, 20.04], [2.704, 11.704, 24.108], [5.147, 8.196, 24.169], [2.93, 10.015, 20.11], [6.576, 4.699, 22.629], [10.391, 4.703, 24.166], [7.951, 4.707, 24.096], [1.331, 11.705, 22.636], [10.393, 8.206, 24.16], [1.678, 4.659, 20.254], [3.244, 4.228, 15.629], [4.393, 5.56, 19.246], [3.951, 8.313, 19.694], [2.343, 4.958, 13.861], [7.906, 6.52, 20.092], [2.703, 8.206, 24.119], [5.147, 4.694, 24.164], [1.333, 4.706, 22.645], [2.877, 6.584, 19.993], [5.428, 6.242, 16.341], [10.716, 6.454, 22.351], [2.897, 8.492, 14.101], [2.74, 9.952, 22.156], [1.939, 9.953, 18.374], [10.226, 9.836, 16.987], [8.884, 2.805, 14.644], [7.988, 9.954, 22.151], [1.617, 10.203, 16.287], [10.714, 9.955, 22.345], [3.929, 11.81, 19.862], [2.743, 6.457, 22.163], [9.246, 9.954, 23.733], [3.995, 2.947, 23.742], [10.395, 4.297, 18.833], [9.674, 5.567, 20.01], [7.989, 6.462, 22.147], [2.404, 2.654, 19.947], [5.146, 11.697, 24.167], [3.801, 6.393, 13.52], [10.392, 11.704, 24.159], [9.242, 2.954, 23.73], [7.986, 2.955, 22.145], [5.866, 3.747, 17.156], [6.902, 10.052, 18.225], [10.715, 2.958, 22.346], [5.46, 2.948, 22.345], [9.1, 8.236, 19.854], [9.409, 10.743, 19.342], [5.465, 6.45, 22.354], [3.995, 9.946, 23.742], [6.771, 4.892, 20.556], [1.881, 2.925, 16.54], [9.243, 6.454, 23.734], [10.574, 9.017, 18.825], [6.577, 11.7, 22.634], [3.247, 3.319, 18.094], [8.429, 3.16, 18.836], [6.656, 2.73, 12.943], [2.739, 2.959, 22.157], [5.463, 9.948, 22.351], [8.619, 3.855, 17.711], [7.953, 8.206, 24.113], [6.843, 11.629, 20.555], [1.334, 8.205, 22.642], [6.582, 8.2, 22.639], [3.998, 6.448, 23.747], [7.124, 5.256, 16.789], [1.467, 11.567, 20.582], [6.937, 10.82, 15.489], [5.748, 7.964, 12.641], [8.685, 11.621, 17.215], [1.568, 6.447, 15.188], [6.286, 5.435, 13.292], [7.396, 6.644, 18.107], [2.663, 6.398, 17.68], [9.946, 7.181, 11.31], [7.808, 4.222, 13.625], [4.15, 4.975, 17.315], [8.054, 9.72, 14.168], [5.836, 3.008, 19.594], [8.191, 5.363, 15.153], [5.342, 8.354, 17.735], [1.486, 8.248, 20.389], [8.597, 7.884, 9.764], [0.701, 4.828, 17.045], [1.252, 9.487, 14.53], [10.849, 1.528, 15.8], [3.93, 9.997, 13.51], [4.93, 1.23, 14.413], [10.801, 7.347, 17.606], [6.654, 8.155, 20.52], [2.945, 1.339, 16.0]]}, "run_times": ["melt and quench of 2 cells with the learned potential PET-MAD, 64 runs (166 atoms): 2,729 to 7,114 s each on 4 vCPUs (AMD EPYC, Intel Xeon).", "r²SCAN relaxation, 127 runs (166 atoms): 375 to 3,554 s each on 16 vCPUs (AMD EPYC, Intel Xeon).", "HSE06 single point, 3 runs (166 atoms): 745 to 1,917 s each on 16 vCPUs (AMD EPYC, Intel Xeon)."]}